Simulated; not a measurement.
{"formula": "Ni5Sn", "space_group": "Cmmm", "property": "magnetic moments under pressure", "method": {"name": "r²SCAN, from cells of slightly less and more volume with the shape and atoms relaxed, at 0 K", "program": "dft", "known_error": "In our tests of r²SCAN on three strongly magnetic metals, the net moment's fall with pressure was within 12% of the measured one in two of them, but three times too small in YFe₂, and in 29 crystals whose d ln m/d ln V was 1 or more, another meta-GGA found no magnetic order in half, and typically differed by a factor of two in the rest."}, "notes": ["The values leave out spin–orbit coupling.", "The remaining notes are on the crystal's structure and ground state.", "r²SCAN can give a metal moments that are too large, or that the real one lacks, and can choose the wrong order."], "structure": {"cell": {"a": 3.669, "b": 10.74, "c": 3.626}, "sites": [["Ni", "2a", 0, 0, 0], ["Ni", "4i", 0, 0.325, 0], ["Ni", "4j", 0, 0.1723, 0.5], ["Sn", "2c", 0.5, 0, 0.5]], "relaxed_in": "r²SCAN", "starting_structure": "a calculated one from the Alexandria database"}, "values": {"log_moment_slope_with_log_volume": 2.11, "hydrostatic_bulk_modulus_GPa": 189}, "ground_state": {"method": "r²SCAN", "program": "dft", "energy_above_hull_meV_per_atom": 51, "magnetic_order": "ferromagnetic"}, "notes_on_the_results": {"notes": ["With 2% less and more volume (steps of 0.02 in ln V), and the shape and atoms relaxed, in the same magnetic order, the pressure changes by +3.97 and −3.59 GPa, which is a bulk modulus of 189 GPa. Each 1% of volume changes a by 0.34%, b by 0.35% and c by 0.31%.", "The integral of the spin density's size, which is 0.44 μB per atom, changes by −4.27% when squeezed and by +4.19% when stretched, so d ln m/d ln V is 2.11. The net moment changes by −0.078 and +0.076 μB per formula unit."]}, "run_times": {"this_property": ["r²SCAN relaxation in a fixed cell, 6 runs (6 atoms, 1,200 k-points, spin-polarised): from 8 s (1 step) to 22 s (3 steps) on 16 vCPUs, summing to 88 s."]}}